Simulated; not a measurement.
{"formula": "SrCa2Te3", "space_group": "P-3m1", "property": "Seebeck coefficient against doping and temperature", "of": {"carriers": "electrons"}, "method": {"name": "Boltzmann equation at a constant relaxation time, on r²SCAN's bands with spin–orbit coupling and without rVV10", "program": "The DFT code and BoltzTraP2 26.3.1", "known_error": "In our only tests with gaps over 1 eV in r²SCAN, on three oxides and TiCoSb, whose gaps reach 2.2 eV, it fell short of all 14 measured coefficients, typically by a third. Our checks add no k-points between the lines that a note describes, so a value can occasionally be off by several times what they show, above all where many bands cross near an edge, as in a supercell."}, "notes": ["Each mass is that of one parabolic band with as many electrons and the same conductivity or Seebeck coefficient.", "The values without an axis are for grains of all orientations side by side.", "While one sign of carrier conducts, the coefficient depends on how the relaxation time changes with energy, and not on its length. The second set of values has scattering in proportion to the density of states, which in doped crystals missed measurements by more, nearly always falling short, and sometimes had the wrong sign.", "The highest power factor is sought among the dopings of 10¹⁷ to 10²¹ per cm³ that give the coefficient the carriers' own sign, and leave the Fermi level within 0.5 eV of the gap.", "Doping only moves the Fermi level in the static crystal's bands, which is crude at 10²¹ per cm³. Phonon drag and polarons are left out, and whether the crystal can be so doped or so heated isn't calculated.", "The remaining notes are on the crystal's structure and ground state.", "The gap in r²SCAN+rVV10 is typically 20 to 30% too narrow, by our tests.", "With spin–orbit coupling a gap in r²SCAN+rVV10 is usually too narrow, so it needn't be nearer the real one than the gap without."], "structure": {"cell": {"a": 4.564, "c": 11.18}, "sites": [["Sr", "1a", 0, 0, 0], ["Ca", "2d", "1/3", "2/3", 0.3384], ["Te", "1b", 0, 0, 0.5], ["Te", "2d", "1/3", "2/3", 0.8222]], "relaxed_in": "r²SCAN+rVV10", "starting_structure": "a calculated one from the Open Quantum Materials Database"}, "values": {"net_doping_per_cm3": [1e+18, 1e+19, 1e+20, 1e+21], "seebeck_coefficient_microvolt_per_K": {"300 K": [-485, -290, -117, -29], "600 K": [-575, -378, -190, -58], "900 K": [-629, -431, -239, -84]}, "seebeck_coefficient_with_scattering_by_density_of_states_microvolt_per_K": {"300 K": [-440, -246, -84, -15], "600 K": [-528, -331, -148, -32], "900 K": [-580, -382, -192, -50]}, "seebeck_coefficient_by_axis_microvolt_per_K": {"a": {"300 K": [-485, -290, -117, -29], "600 K": [-575, -378, -190, -58], "900 K": [-629, -431, -239, -85]}, "c": {"300 K": [-485, -290, -117, -29], "600 K": [-575, -378, -190, -58], "900 K": [-629, -431, -238, -83]}}, "conductivity_over_relaxation_time_1e18_per_ohm_m_s": {"300 K": [0.077, 0.77, 7.5, 66], "600 K": [0.074, 0.74, 7.3, 65], "900 K": [0.072, 0.72, 7.1, 64]}, "conductivity_over_relaxation_time_by_axis_1e18_per_ohm_m_s": {"a": {"300 K": [0.077, 0.77, 7.5, 66], "600 K": [0.074, 0.74, 7.3, 65], "900 K": [0.072, 0.72, 7.1, 64]}, "c": {"300 K": [0.077, 0.77, 7.6, 66], "600 K": [0.075, 0.75, 7.3, 65], "900 K": [0.072, 0.72, 7.1, 64]}}, "undoped_seebeck_coefficient_microvolt_per_K": {"900 K": -259}, "undoped_seebeck_coefficient_with_scattering_by_density_of_states_microvolt_per_K": {"900 K": null}, "undoped_seebeck_coefficient_by_axis_microvolt_per_K": {"a": {"900 K": -258}, "c": {"900 K": -260}}, "undoped_conductivity_over_relaxation_time_1e18_per_ohm_m_s": {"900 K": 0.00022}, "undoped_conductivity_over_relaxation_time_by_axis_1e18_per_ohm_m_s": {"a": {"900 K": 0.00022}, "c": {"900 K": 0.00022}}, "undoped_carriers_of_each_sign_per_cm3": {"900 K": 1900000000000000.0}, "fermi_level_above_the_conduction_band_bottom_eV": {"300 K": [-0.08, -0.02, 0.07, 0.36], "600 K": [-0.22, -0.09, 0.05, 0.35], "900 K": [-0.37, -0.19, 0.0, 0.34]}, "conductivity_mass_in_electron_masses": {"300 K": [0.37, 0.37, 0.38, 0.43], "600 K": [0.38, 0.38, 0.39, 0.43], "900 K": [0.39, 0.39, 0.4, 0.44]}, "seebeck_mass_in_electron_masses": {"300 K": [0.94, 0.94, 0.94, 0.96], "600 K": [0.94, 0.94, 0.95, 0.98], "900 K": [0.95, 0.95, 0.96, 0.99]}, "highest_power_factor_over_relaxation_time_1e10_W_per_m_K2_s": {"300 K": 10, "600 K": 29, "900 K": 51}, "doping_at_that_power_factor_per_cm3": {"300 K": 8e+19, "600 K": 2e+20, "900 K": 4e+20}, "seebeck_coefficient_at_that_power_factor_microvolt_per_K": {"300 K": -134, "600 K": -133, "900 K": -137}, "gap_of_these_bands_eV": 1.69}, "ground_state": {"method": "r²SCAN+rVV10", "program": "dft", "energy_above_hull_meV_per_atom": 6, "magnetic_order": "none"}, "notes_on_the_results": {"notes": ["The bands have a gap of 1.69 eV, against a gap of 1.96 eV without spin–orbit coupling.", "Within 0.3 eV of their bottom, the conduction bands have minima at M (3 valleys). Valleys with a barrier of under 15 meV between them count as one. Where two bands cross, the interpolation can make the crossing look like a valley.", "The sums count the calculated bands' states within 1.2 eV of the band edges, with BoltzTraP2's limit on the Fermi function's argument (fd._FD_XMAX) set to 60. For the second set, our script finds the mean squared velocity at each energy in bins of 0.005 meV, on up to eight randomly shifted k-meshes.", "BoltzTraP2 interpolated the bands from 500 k-points that symmetry leaves distinct, and misses further points near the edges by about 1 meV. The crystal's lattice planes lie up to 11.2 Å apart, so each k-point near a band edge was put on a line of 12 across the zone, at right angles to those planes. As a check, the sums were repeated with lines of half as many, and with a Fourier series that is smoother from one line to the next, each time with other random shifts. That changes the given tables of Seebeck coefficients and conductivities by 4% or less, with a coefficient's size taken as at least 86 μV/K and at most 500. Any that it changes by over 5%, or doesn't give, is null, as is an axis's coefficient wherever its conductivity is. So is any mass or power factor that rests on one, or itself changes by over 10%, or whose best doping isn't settled.", "The undoped values hang on the gap, and the coefficient above all on the assumption that electrons and holes have the same relaxation time. At 900 K they hold only for a perfect crystal, since a real one's defects can outnumber so few carriers. At 300 and 600 K so few carriers cross the gap that they aren't given."]}, "run_times": {"this_property": ["r²SCAN single point, 2 runs (6 atoms): 7 s (50 k-points) and 12 s (243 k-points) on 4 vCPUs (AMD EPYC).", "r²SCAN single point with band energies, 2 runs (6 atoms, 50 k-points): 10 s (bands at 20 k-points) and 15 s (bands at 52 k-points) on 4 vCPUs (AMD EPYC).", "r²SCAN+SOC single point with band energies, 3 runs (6 atoms, 50 k-points): from 13 s (bands at 31 k-points) to 35 s (bands at 102 k-points) on 16 vCPUs (Intel Xeon), summing to 69 s.", "r²SCAN+SOC single point with band energies, 2 runs (6 atoms, 50 k-points): 1.9 min (bands at 152 k-points) and 2.3 min (bands at 151 k-points) on 4 vCPUs (Intel Xeon).", "BoltzTraP2, band interpolation and Boltzmann transport, 3 runs (6 atoms, 8 bands): from 19 s (500 irreducible k-points) to 21 s (401 irreducible k-points) on 4 vCPUs (AMD EPYC), summing to 60 s.", "BoltzTraP2, band interpolation and search for valleys (6 atoms, 8 bands, 203 irreducible k-points): 3 s on 4 vCPUs (AMD EPYC).", "Together these used 42 vCPU-minutes."]}}